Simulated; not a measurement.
{"film": "amorphous InGaZnO₄ (cooled at 3 K/ps)", "defect": "one added H", "method": "Plane-wave PAW DFT in VASP 6.6.1, with the potentials In_d, Ga_d_GW, Zn, O and H, at 450 eV, in a periodic amorphous cell of about 72 metal atoms, made self-consistent at the one k-point (¼, ¼, ¼). Each run begins with a rough one in PBEsol, which in a charged cell gives a BRMIX warning, as it starts from neutral atoms. Every run is a single point at a structure that r²SCAN relaxed in our DFT code, in a cell that a learned potential had quenched. A defect's structure is a minimum from a search about one site. It needn't be the lowest there, nor its charge the stable one. The cell has one defect for about 100 O, and a uniform background cancels any charge. Its O are matched to the perfect film's by the least movement, which also names any vacant site, and a distance from the defect is from the nearest of that site and its H. The O K edge is the absorption of X-rays by one O's 1s electron, in the dipole approximation, as the mean of three polarisations. The cell is made self-consistent, without spin, with a whole 1s electron or half of one taken from that O and from the cell, in the meta-GGA r²SCAN or LAK. With that density held, the empty levels are found at four special k-points. A line's energy is its level, plus the cost in total energy of the whole hole in the same functional, plus one constant for each method, which puts crystalline ZnO's highest peak at 537.6 eV, the median of seven published spectra, which span 1.1 eV. Lines are Gaussians, 1 eV wide at half height, and there are no vibrations or excitations of a second electron. Everything is for 528 to 548 eV. The edge is where the cross-section first reaches 0.25 Mb, the mean energy is weighted by it, and a peak is a maximum that stands out by 3% of the highest. An initial-state shift is the depth of r²SCAN's 1s level with no hole, less the mean in the perfect cell. For that, the levels of the half of the atoms that lie furthest from the defect are aligned with the perfect cell's. The O is the hydroxyl's, or at a vacancy the one within 4 Å whose level the vacancy changes most, up or down. It's compared with the O at the same site of the perfect film. A film's spectrum would be the mean over all its O. The initial-state shifts aren't corrected for the charged defect's periodic images or background. In, Ga and Zn count as bonded to O within 2.65, 2.35 and 2.5 Å, and to H within 2.45, 2.2 and 2.25, and H to O within 1.3.", "film's_making": "The film is modelled by 8 cubic, periodic and stoichiometric cells of 168 atoms, with no surface and no hydrogen of their own. A learned potential cooled each from a melt, at 3 K/ps from 1,900 to 700 K, at no pressure. r²SCAN relaxed the cells to zero pressure, though a cube keeps a shear stress of about 1 GPa, and aged them: it put a vacancy (neutral, and +2) or a proton at each O, or a hydride beside each metal atom, relaxed, undid that and relaxed again, and kept any form that was over 0.04 eV lower with no O–O or metal–metal bond. A wider search can still find lower ones. A sputtered or ALD film isn't made so, and its structure may differ.", "known_errors": "At three sites in r²SCAN with a whole hole, a 3×3×3 mesh in place of the four k-points changed the cross-section by 1% on average, and moved the edge and peaks by at most 0.1 eV, though a faint peak can come or go. No larger cell was tried, and no second code has repeated a spectrum.", "lab_check": "Six measured peaks of crystalline β-Ga₂O₃, In₂O₃ and Mg(OH)₂ were compared with our nearest ones. On the scale that we had fixed beforehand, from the highest peaks of ZnO and MgO, r²SCAN's with a whole hole were 1.0 eV off on average, or 30% of the peaks' spacing, which misses our bar of 15%. That matched different peaks of MgO, so after seeing the spectra we set the scale here on ZnO alone. On it the miss is 0.5 eV (15%) with a whole hole in either functional, which is no fresh test. Half a hole does as well on the oxides, but gives no separate first peak in the hydroxide. The heights weren't checked, and we found no measured spectrum of a film like these or of a defect.", "series": "O K edges: added H atoms in amorphous InGaZnO₄ (cooled at 3 K/ps)", "cell": {"name": "cell 8, site 93", "atoms_with_no_defect": "In24 Ga24 Zn24 O96", "side_Å": 12.8, "film's_density_g/cm³": 5.88}, "charge": "+1", "hydrogen_is": "a hydroxyl", "atoms_within_4_Å_of_the_defect_or_described_below,_by_their_numbers_in_this_cell,_xyz_in_Å": "H 168: 0.00 0.00 0.00; O 123: -0.51 0.76 -0.35; O 160: 0.93 -1.31 1.19; Zn 62: -2.21 -0.15 -0.93; O 83: 1.47 -0.39 -2.07; In 5: 1.10 1.73 -1.67; In 15: -0.72 2.19 1.42; Zn 63: -0.23 -0.91 2.76; Zn 58: 0.60 -2.93 0.04; O 93: 1.01 2.87 0.25; Ga 38: 2.72 -0.85 1.22; O 97: -2.72 -1.44 0.42; O 87: -1.29 0.78 2.79; O 102: -1.92 -1.23 -2.54; O 159: 0.12 -2.90 -1.90; O 140: 1.24 1.75 2.80; O 162: 3.31 0.87 0.85; Ga 41: 2.32 2.25 1.47; In 21: 0.16 -1.43 -3.49; Zn 65: -1.85 -3.05 -1.51; Ga 35: 3.15 -1.18 -1.93; O 74: -1.18 -3.74 0.34; O 104: -3.86 0.95 -0.38", "O": "atom 123", "is": "a hydroxyl's O", "neighbours_(and_how_many_O_each_metal_has)": "Zn at 2.01 Å (4 O), In at 2.28 Å (6 O), In at 2.30 Å (5 O); H at 0.987 Å", "from_the_defect_Å": 0.99, "in_the_perfect_film": "Zn at 1.88 Å (4 O), In at 2.09 Å (5 O), In at 2.09 Å (6 O)", "moved_from_there_Å": 0.64, "initial-state_shift_in_r²SCAN_eV": 1.25, "of_which_the_change_from_the_perfect_film_eV": 1.49, "absorption_in_the_perfect_film": {"cross-section_in_Mb_at_every_0.5_eV_from_528_eV": {"r²SCAN, whole hole": "0.00 0.00 0.00 0.00 0.01 0.04 0.12 0.32 0.70 0.96 0.89 0.75 0.70 0.74 0.71 0.62 0.57 0.54 0.55 0.60 0.62 0.62 0.56 0.53 0.56 0.53 0.48 0.46 0.44 0.42 0.40 0.37 0.35 0.34 0.33 0.30 0.28 0.29 0.32 0.35 0.43", "r²SCAN, half a hole": "0.00 0.00 0.00 0.00 0.02 0.07 0.17 0.36 0.61 0.92 1.00 0.84 0.78 0.82 0.83 0.78 0.68 0.64 0.68 0.72 0.74 0.72 0.67 0.70 0.71 0.64 0.59 0.57 0.55 0.52 0.47 0.44 0.43 0.39 0.36 0.33 0.32 0.32 0.34 0.40 0.52", "LAK, whole hole": "0.00 0.00 0.00 0.00 0.01 0.04 0.13 0.36 0.76 0.99 0.90 0.78 0.73 0.74 0.68 0.58 0.53 0.53 0.53 0.57 0.59 0.58 0.52 0.49 0.52 0.51 0.47 0.44 0.42 0.40 0.39 0.37 0.34 0.34 0.32 0.29 0.28 0.29 0.31 0.36 0.44"}, "peaks_in_eV_(and_Mb)": {"r²SCAN, whole hole": "532.6 (0.97), 534.6 (0.74), 538.1 (0.62), 540.0 (0.56)", "r²SCAN, half a hole": "532.8 (1.01), 534.9 (0.83), 538.1 (0.75), 539.8 (0.72)", "LAK, whole hole": "532.5 (1.00), 537.9 (0.59), 540.1 (0.52)"}, "edge_eV": {"r²SCAN, whole hole": 531.37, "r²SCAN, half a hole": 531.23, "LAK, whole hole": 531.32}, "mean_energy_eV": {"r²SCAN, whole hole": 538.26, "r²SCAN, half a hole": 538.37, "LAK, whole hole": 538.16}}, "absorption_with_the_defect": {"cross-section_in_Mb_at_every_0.5_eV_from_528_eV": {"r²SCAN, whole hole": "0.00 0.00 0.00 0.00 0.00 0.00 0.00 0.00 0.01 0.04 0.10 0.26 0.56 0.87 1.01 1.00 0.89 0.95 1.04 1.04 1.16 1.20 0.99 0.87 0.83 0.74 0.62 0.53 0.47 0.39 0.32 0.31 0.33 0.36 0.38 0.39 0.37 0.34 0.31 0.30 0.30", "r²SCAN, half a hole": "0.00 0.00 0.00 0.00 0.00 0.00 0.00 0.00 0.02 0.07 0.16 0.32 0.51 0.74 0.83 0.74 0.68 0.73 0.71 0.71 0.83 1.05 1.30 1.50 1.44 1.17 0.96 0.85 0.73 0.57 0.46 0.43 0.44 0.46 0.48 0.47 0.44 0.39 0.36 0.34 0.33", "LAK, whole hole": "0.00 0.00 0.00 0.00 0.00 0.00 0.00 0.00 0.01 0.03 0.09 0.24 0.55 0.89 1.06 1.06 0.93 0.95 1.06 1.07 1.11 1.12 0.92 0.79 0.77 0.71 0.61 0.51 0.46 0.40 0.34 0.31 0.33 0.35 0.38 0.38 0.37 0.34 0.31 0.29 0.30"}, "peaks_in_eV_(and_Mb)": {"r²SCAN, whole hole": "535.2 (1.03), 538.3 (1.22), 545.3 (0.39)", "r²SCAN, half a hole": "534.9 (0.83), 539.6 (1.51), 545.1 (0.48)", "LAK, whole hole": "535.2 (1.08), 538.3 (1.14), 545.5 (0.38)"}, "edge_eV": {"r²SCAN, whole hole": 533.49, "r²SCAN, half a hole": 533.31, "LAK, whole hole": 533.52}, "mean_energy_eV": {"r²SCAN, whole hole": 539.18, "r²SCAN, half a hole": 539.82, "LAK, whole hole": 539.15}}, "change_from_the_perfect_film_eV": {"edge": {"r²SCAN, whole hole": 2.11, "r²SCAN, half a hole": 2.07, "LAK, whole hole": 2.2}, "mean energy": {"r²SCAN, whole hole": 0.92, "r²SCAN, half a hole": 1.44, "LAK, whole hole": 0.98}}, "run_times": ["r²SCAN ground state, with core levels and field gradients, in VASP, 2 runs (168 to 169 atoms): 564 to 799 s each on 16 vCPUs (AMD EPYC, Intel Xeon).", "r²SCAN single point with a core hole, and its absorption at that density, in VASP, 2 runs (168 to 169 atoms): 1,456 to 2,291 s each on 16 vCPUs (AMD EPYC, Intel Xeon).", "r²SCAN single point with half a core hole, and its absorption at that density, in VASP, 2 runs (168 to 169 atoms): 2,217 to 3,629 s each on 16 vCPUs (AMD EPYC).", "LAK single point with a core hole, and its absorption at that density, in VASP, 2 runs (168 to 169 atoms): 2,154 to 2,479 s each on 16 vCPUs (Intel Xeon).", "LAK ground state, with core levels and field gradients, in VASP, 2 runs (168 to 169 atoms): 767 to 770 s each on 16 vCPUs (AMD EPYC)."]}